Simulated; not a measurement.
{"formula": "Tl9ThTe6", "space_group": "I4/m", "property": "electric field gradients and quadrupole couplings", "method": {"name": "r²SCAN+rVV10", "program": "dft", "known_error": "In our tests on 74 crystals, 83 quadrupole couplings of various elements lay typically 10% from the measured ones, and within 25% four times in five, though small ones can be far off."}, "notes": ["The gradients are for atoms at rest. Vzz is the tensor's principal value of largest size. A coupling is the size of eQVzz/h, for the isotope's tabulated quadrupole moment Q (Stone, IAEA, INDC(NDS)-0833, 2021). A site's number counts its element's sites in the structure's order.", "Spin–orbit coupling is left out, which can move the gradients at and beside Tl, Th and Te. In our tests it moved some heavy elements' by next to nothing, and Bi's in Bi₂Se₃ by over half.", "We haven't compared a gradient at Tl1, Tl2 and Th with measurement, so the known error doesn't cover it."], "caution": "Some of these results are doubtful; see the notes after them.", "values": {"sites": {"Tl1": {"Vzz_1e21_V_per_m2": 2.56, "asymmetry": 0.0}, "Tl2": {"Vzz_1e21_V_per_m2": -12.1, "asymmetry": 0.46}, "Th": {"Vzz_1e21_V_per_m2": -6.74, "asymmetry": 0.0, "Vzz_axis": "along c (towards a neighbouring Te)", "isotope": "229Th", "quadrupole_coupling_size_MHz": 507, "highest_NQR_line_MHz": 152}, "Te1": {"Vzz_1e21_V_per_m2": -7.88, "asymmetry": 0.0}, "Te2": {"Vzz_1e21_V_per_m2": -9.61, "asymmetry": 0.41}}}, "structure": {"cell": {"a": 8.885, "c": 13.319}, "sites": [["Tl", "2a", 0, 0, 0], ["Tl", "16i", 0.152, 0.3593, 0.3367], ["Th", "2b", 0, 0, 0.5], ["Te", "4e", 0, 0, 0.2647], ["Te", "8h", 0.1756, 0.3492, 0]], "relaxed_in": "r²SCAN+rVV10", "starting_structure": "a guess, made by putting other elements into another crystal's structure, and relaxing or resizing it with learned potentials"}, "ground_state": {"method": "r²SCAN+rVV10", "program": "dft", "energy_above_hull_meV_per_atom": 20, "magnetic_order": "none"}, "notes_on_the_results": {"notes": ["At Tl1, Tl2, Te1 and Te2, a coarser mesh of k-points may change the gradient by up to a quarter, or by 0.04 × 10²¹ V/m² where it is small.", "The remaining notes are on the crystal's structure and ground state.", "The ground state's Fermi level lies about 0.4 eV above a gap of about 0.6 eV, with 1 electron between them for every 16 atoms."]}, "run_times": {"this_property": ["r²SCAN+rVV10 single point with electric field gradients, 2 runs (16 atoms): 9 s (200 k-points) and 12 s (7×7×7 k-mesh) on 16 vCPUs (AMD EPYC)."]}}